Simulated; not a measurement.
{"formula": "SrZnPBr", "space_group": "R-3m", "property": "effective masses", "method": {"name": "r²SCAN+rVV10 without spin–orbit coupling or phonons, as the bare bands' conductivity masses, averaged over each edge's carriers at 300 K", "program": "The DFT code and BoltzTraP2 26.3.1", "known_error": "In our tests against HSE06 with spin–orbit coupling, r²SCAN's mean masses were 8% off for the electrons of 12 semiconductors and 13% off for the holes of nine, which were mostly too light."}, "notes": ["A carrier's mass is the harmonic mean over directions.", "The distance to the next band is the least at one k-point, among the states within 0.1 eV of the edge.", "Spin–orbit coupling splits a degenerate valence top, and can make the holes' density-of-states mass lighter.", "Values are capped at 50 mₑ. A heavier mass is only rough, and the interpolation's noise can make it far too light.", "Coordinates of k are in the reciprocal axes of the conventional cell.", "The remaining notes are on the crystal's structure and ground state.", "The gap in r²SCAN+rVV10 is typically 20 to 30% too narrow, by our tests."], "values": {"electron_mass_mₑ": 0.2, "electron_masses_by_direction_mₑ": {"in the ab plane": 0.14, "along c": "over 50"}, "electron_density_of_states_mass_mₑ": 0.54, "effective_density_of_conduction_states_at_300_K_per_cm3": 9.9e+18, "conduction_bottom_at": "zone-boundary point k = (0, 0, 1.5)", "distance_to_the_next_conduction_band_eV": 1.17, "hole_mass_mₑ": 0.9, "hole_masses_by_direction_mₑ": {"in the ab plane": 0.6, "along c": "over 50"}, "hole_density_of_states_mass_mₑ": 2.2, "effective_density_of_valence_states_at_300_K_per_cm3": 8.4e+19, "valence_top_at": "Γ", "distance_to_the_next_valence_band_eV": 0.0}, "structure": {"cell": {"a": 4.161, "c": 40.978}, "sites": [["Sr", "6c", 0, 0, 0.0855], ["Zn", "6c", 0, 0, 0.3112], ["P", "6c", 0, 0, 0.3718], ["Br", "6c", 0, 0, 0.2047]], "relaxed_in": "r²SCAN+rVV10", "starting_structure": "a calculated one from the Alexandria database"}, "ground_state": {"method": "r²SCAN+rVV10", "program": "dft", "energy_above_hull_meV_per_atom": 59, "magnetic_order": "none"}, "notes_on_the_results": {"notes": ["The conduction band comes within 0.02 eV of its bottom at Γ too.", "Electrons, whose edge lies at the zone-boundary point k = (0, 0, 1.5): 0.14 mₑ in the ab plane and 1200 along c, with a harmonic mean of 0.20. Their band comes within 0.02 eV of that edge at Γ, where the gap counts as direct. Their density-of-states mass, with all bands and valleys, is 0.54 mₑ. At the edge's own wavevector, the next band lies 1.30 eV higher. Among the states within 0.1 eV of the edge, that vertical distance falls to about 1.17 eV.", "Holes, whose edge lies at Γ: 0.60 mₑ in the ab plane and 230 along c, with a harmonic mean of 0.90. Their density-of-states mass, with all bands and valleys, is 2.23 mₑ. Two bands meet at the edge, to within 5 meV."]}, "run_times": {"this_property": ["r²SCAN+rVV10 single point with band energies, 2 runs (8 atoms, 64 k-points): 5 s (bands at 1 k-point) and 8 s (bands at 30 k-points) on 4 vCPUs (Intel Xeon).", "r²SCAN+rVV10 single point with band energies, 5 runs (8 atoms, 64 k-points): from 4 s (bands at 130 k-points) to 8 s (bands at 320 k-points) on 16 vCPUs, summing to 32 s.", "BoltzTraP2, band interpolation and Boltzmann transport (8 atoms, 4 bands, 539 irreducible k-points): 12 s on 4 vCPUs (AMD EPYC).", "Together these used 10 vCPU-minutes."]}}